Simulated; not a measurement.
{"step": "CHCHCHCHCHC* → CHCHCHCHC* + CH*", "face": "γ-TiAl(110)", "about": "Part of a network of reactions for the thermal atomic layer deposition of TiAl on itself. The slab was cut from the crystal at rev-vdW-DF2's lattice (a = 2.808, c = 4.064 Å), and is 8.4 Å thick, with its lowest 57% of atoms held and Al outermost. Its indices are those of the usual four-atom cell, whose a is √2 times that one. In rev-vdW-DF2 it had the lowest surface energy, by only 1 to 3%, of 8 endings of 5 low-index faces that aren't polar, each in its smallest cell, at chemical potentials midway between those of the film's equilibria with its two neighbouring solids. In rev-vdW-DF2's tests of this slab with Cl, CO and an adatom, a finer k-mesh than the energies' moved an energy of adsorption by up to 0.02 eV (1.3%), a wider cell (where the site was the same) by 0.02 eV (1.4%), and more held layers by 0.09 eV (6.0%), where the percentages are of those energies' mean size. The film is taken to be this form of the crystal, though it may grow in another, or be amorphous. The clean slab has no moment in rev-vdW-DF2, but r²SCAN+rVV10 has a magnetic state that is 5 meV an atom lower, which isn't used.", "method": "Plane-wave PAW DFT in our DFT code. rev-vdW-DF2 made the structures and vibrations, from starts that learned potentials proposed, and r²SCAN+rVV10, optB88-vdW and RPBE are single points on those structures. optB88-vdW is close kin to rev-vdW-DF2, so their agreement shows little, and RPBE has no dispersion, so it binds large fragments too weakly. A star marks what is adsorbed. Each fragment is alone in its cell on a clean face, where a film that grows is crowded and rough. Energies are electronic, with no zero-point energy unless they say so. The slab is Al48Ti36, with its lowest 48 atoms held, in a cell of 1.37 nm² by 25 Å, with a dipole correction. Its k-mesh is 2×2 shifted for structures and 3×3 for energies, which are extrapolated from a Gaussian smearing of 0.2 eV. Each energy had a search for lower electronic states. rev-vdW-DF2's also tested for a magnet, and the other methods have spin only where it found one. Wavenumbers are with the slab held still, so by the reduced mass the stretch of a bond to one of its atoms is too low, by up to about half where that atom is much the lighter. Reactants and products are each at their lowest found, and apart, from runs that aren't among those timed here. Atoms count as bonded within 1.22 times the sum of their covalent radii plus 0.1 Å, and hollows of different stacking aren't told apart.", "search": "The learned potential PET-MAD began 18 scans and 40 guesses with the bonds half made, and refined the lowest, which it also tried at 24 other places. Another learned potential climbed from 32 copies of the lowest tops. DFT tried 2 of the lowest paths, and a lower one may exist. Moves between sites and conformers are taken to be faster than the step. One calculator jumped between all these structures, which is the likely cause of any warning on its trajectory's energy.", "known_errors": ["Against 15 barriers of small molecules on Ru, Rh, Ir and NiAl, derived from measurements (three are those of functionals that match molecular beams, one of them RPBE), the mean absolute error was 0.41 eV (46% of the mean size) in rev-vdW-DF2, 0.50 (55%) in r²SCAN+rVV10, 0.35 (39%) in optB88-vdW and 0.16 (18%) in RPBE. On average rev-vdW-DF2 put the 7 from the gas 0.56 eV (77%) too low, the 5 splittings on the surface 0.29 eV (31%) too low and the 3 recombinations 0.28 eV (22%) too high. In rev-vdW-DF2, 29 differences between them of over 0.2 eV (0.87 on average) were 58% off, and 86% had the right sign. So rev-vdW-DF2 missed our pass mark (0.2 eV and 25%, with differences under 50% off and 85% right in sign). RPBE met it. Trends between faces are barely tested. No measured case had a halogen, a precursor or a large ligand, or was on Mo or a silicide.", "A random 162 steps were searched again on PET-MAD alone, about three times as hard and from another seed. In rev-vdW-DF2 its top was over 0.1 eV lower (about 14% of a typical barrier) in 24, and that much higher in 11. Only 10 of the lower ones were converged saddles that lead to the products, and those were at most 0.5 eV lower.", "As a test of the program alone, VASP made r²SCAN+rVV10 single points on the same structures for 1099 steps of smaller fragments without spin. Its barriers differed from our DFT code's by a mean 0.004 eV (0.6% of their mean size), and by at most 0.03."], "outcome": "The top is a saddle that was converged on DFT's forces, with a negative curvature along its mode. DFT relaxations from its two sides gave the structures before and after it. Those could stop at 0.05 eV/Å, so either may be a shelf and no true minimum.", "top_above_the_reactants_eV": {"rev-vdW-DF2": 0.62, "r²SCAN+rVV10": 0.64, "optB88-vdW": 0.61, "RPBE": 0.72, "range": "0.11 eV, 17% of their mean size (0.03 eV without RPBE)"}, "reaction_energy_eV": {"rev-vdW-DF2": -0.81, "r²SCAN+rVV10": -0.91, "optB88-vdW": -0.81, "RPBE": -0.74, "range": "0.17 eV, 21% of their mean size (0.10 eV without RPBE)", "signs": "agree"}, "rates": {"about": "By transition-state theory, at kT/h over the highest in free energy of the top and the two sides, with no tunnelling, diffusion or count of equivalent paths. Where two fragments meet, a constant is per site, and is to be multiplied by both coverages. The adsorbate's atoms vibrate harmonically on a rigid slab, with imaginary modes and those under 50 cm⁻¹ raised to that, which understates the entropy of what is loosely bound.", "°C": [200, 300, 400], "forward": {"rev-vdW-DF2_zero_point_change_to_the_top_eV": -0.05, "rev-vdW-DF2_prefactor_over_the_top_at_300_°C_per_s": "6.4e+12", "log10_rate_constant_per_s": {"rev-vdW-DF2": [6.7, 7.8, 8.6], "r²SCAN+rVV10": [6.5, 7.6, 8.4], "optB88-vdW": [6.8, 7.9, 8.7], "RPBE": [5.7, 6.9, 7.9], "range": [1.1, 1.0, 0.8], "range_without_RPBE": [0.3, 0.3, 0.3]}}, "backward": {"rev-vdW-DF2_zero_point_change_to_the_top_eV": -0.01, "rev-vdW-DF2_prefactor_over_the_top_at_300_°C_per_s": "9.5e+11", "log10_rate_constant_per_s": {"rev-vdW-DF2": [-3.2, -0.5, 1.3], "r²SCAN+rVV10": [-4.4, -1.5, 0.5], "optB88-vdW": [-3.1, -0.5, 1.4], "RPBE": [-3.5, -0.8, 1.1], "range": [1.3, 1.0, 0.9], "range_without_RPBE": [1.3, 1.0, 0.9]}}}, "in_rev-vdW-DF2": {"apart": {"CHCHCHCHCHC*": "C to 2 Al and 2 Ti (×2); C to 1 Al (×2); C to 1 Al and 1 Ti", "CH*": "C to 2 Al and 2 Ti", "CHCHCHCHC*": "C to 2 Al and 2 Ti (×2); H to 1 Ti"}, "along_the_path": {"before": {"eV_against_the_top_on_the_structures_mesh": -0.62, "parting_C8–C10_Å": 1.55, "bonded": "C to 2 Al and 2 Ti (×2); C to 1 Al (×2); C to 1 Al and 1 Ti"}, "top": {"eV_against_the_top_on_the_structures_mesh": 0.0, "parting_C8–C10_Å": 2.16, "bonded": "C to 2 Al and 2 Ti (×2); C to 1 Al (×2); C to 1 Al and 2 Ti; H to 1 Al"}, "after": {"eV_against_the_top_on_the_structures_mesh": -1.2, "parting_C8–C10_Å": 3.08, "bonded": "C to 2 Al and 2 Ti (×3); C to 1 Al; H to 1 Ti"}}, "at_the_top": {"bonds_to_the_slab_Å": {"C1–Ti(s)": [2.09, 2.16], "C1–Al(s)": [2.1, 2.11], "C2–Al(s)": [2.33], "C6–Al(s)": [2.09], "C8–Al(s)": [2.11], "C8–Ti(s)": [2.35, 2.41], "H9–Al(s)": [1.9], "C10–Ti(s)": [2.02, 2.54], "C10–Al(s)": [2.16, 2.17]}, "own_bonds_Å": {"C1–C2": 1.47, "C2–C4": 1.38, "C4–C6": 1.45, "C6–C8": 1.52, "C8–H9": 1.14}, "bader_charge_e": -4.8, "bader_charges_e": {"C1": -1.68, "C2": -0.22, "C4": -0.06, "C6": -0.48, "C8": -0.81, "C10": -1.52}, "work_function_eV": {"clean": 4.29, "with_it": 3.9}, "d_band_centre_of_the_bonded_atoms_when_clean_eV": 1.13, "largest_move_of_a_slab_atom_Å": 0.39, "wavenumbers_cm-1": "356i 159 186 267 293 306 336 359 413 436 470 534 562 705 733 760 806 841 855 902 931 1011 1094 1197 1228 1321 1350 1457 2455 2915 2970 2979 3042", "structure_Å": "C1 0.00 0.00 0.30; C2 -0.44 -0.16 1.69; H3 -0.46 0.73 2.34; C4 -0.84 -1.35 2.26; H5 -1.26 -1.31 3.27; C6 -0.84 -2.66 1.62; H7 -1.04 -3.45 2.36; C8 0.28 -3.04 0.68; H9 1.10 -3.41 1.39; C10 0.03 -5.18 0.42; H11 0.04 -5.41 1.50; Ti(s) 0.09 -1.59 -1.16; Ti(s) 0.02 1.38 -1.28; Al(s) 2.09 0.05 0.06; Al(s) -2.09 0.04 0.06; Al(s) -2.35 -2.81 0.18; Ti(s) 0.03 -4.26 -1.38; Al(s) 2.27 -2.77 0.05; Ti(s) 0.02 -6.99 -1.36; Al(s) -2.05 -5.60 0.02; Al(s) 2.12 -5.62 0.02"}}, "run_times": ["a search for a fragment's poses with the learned potential PET-MAD (95 atoms): 1,162 s on 16 vCPUs (Intel Xeon).", "a search for a step's saddles with the learned potential PET-MAD (95 atoms): 441 s on 16 vCPUs (AMD EPYC).", "rev-vdW-DF2 search for a saddle and its ends in our DFT code, with the learned potential PET-MAD choosing the steps (95 atoms): 582 s on 16 vCPUs (AMD EPYC).", "rev-vdW-DF2 relaxation of a slab in our DFT code (84 atoms): 24 s on 16 vCPUs (AMD EPYC).", "rev-vdW-DF2 single point on a slab in our DFT code, with a search for lower electronic states, 3 runs (84 to 95 atoms): 22 to 993 s each on 16 vCPUs (AMD EPYC, Intel Xeon).", "r²SCAN+rVV10 single point on a slab in our DFT code, with a search for lower electronic states, 2 runs (84 to 95 atoms): 85 to 335 s each on 16 vCPUs (AMD EPYC, Intel Xeon).", "optB88-vdW single point on a slab in our DFT code, with a search for lower electronic states, 2 runs (84 to 95 atoms): 35 to 51 s each on 16 vCPUs (AMD EPYC).", "RPBE single point on a slab in our DFT code, with a search for lower electronic states, 2 runs (84 to 95 atoms): 26 to 150 s each on 16 vCPUs (AMD EPYC, Intel Xeon).", "searches for saddles and their ends with a learned potential, and not DFT (95 atoms): 8 s on one shared H100.", "rev-vdW-DF2 force constants of an adsorbate by finite differences in our DFT code, 2 runs (95 atoms): 396 to 1,814 s each on 16 vCPUs (AMD EPYC, Intel Xeon)."]}